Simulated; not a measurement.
{"formula": "LaCoO3", "space_group": "Pnma", "property": "electric field gradients and quadrupole couplings", "method": {"name": "r²SCAN+U (U = 2.3 eV on Co)", "program": "dft", "known_error": "In our tests on 74 crystals, none a known magnet or with a U, 83 quadrupole couplings lay typically 10% from the measured ones, but small ones can be far off, and in four salts with nearly degenerate d orbitals Fe's Mössbauer splittings were mostly 1.6 to 3 times too large."}, "notes": ["The gradients are for atoms at rest. Vzz is the tensor's principal value of largest size. A coupling is the size of eQVzz/h, for the isotope's tabulated quadrupole moment Q (Stone, IAEA, INDC(NDS)-0833, 2021). A site's number counts its element's sites in the structure's order.", "The gradients are those of the magnetic state, whose order, uneven filling of the orbitals or slight distortion can give a site a gradient or an asymmetry that the structure's symmetry forbids. Where it makes a site's atoms differ, the largest is given. An NQR line leaves out the hyperfine field of that order, which would split it.", "The remaining notes are on the crystal's structure and ground state.", "r²SCAN+U can choose the wrong magnetic order, or give one to a crystal that really has none."], "caution": "Some of these results are doubtful; see the notes after them.", "structure": {"cell": {"a": 5.411, "b": 7.759, "c": 5.508}, "sites": [["La", "4c", 0.0128, 0.25, 0.4975], ["Co", "4a", 0, 0, 0], ["O", "4c", 0.4957, 0.25, 0.5637], ["O", "8d", 0.2355, 0.5342, 0.7352]], "relaxed_in": "r²SCAN+U (U = 2.3 eV on Co)", "starting_structure": "a calculated one from the Materials Project"}, "values": {"sites": {"La": {"Vzz_1e21_V_per_m2": -8.47, "asymmetry": 0.4, "isotope": "139La", "quadrupole_coupling_size_MHz": 42.2, "highest_NQR_line_MHz": 8.89}, "Co": {"Vzz_1e21_V_per_m2": 11.2, "asymmetry": 0.49, "Vzz_axis": "at 51° to its shortest bond (to O)", "isotope": "59Co", "quadrupole_coupling_size_MHz": 114, "highest_NQR_line_MHz": 23.8}, "O1": {"Vzz_1e21_V_per_m2": 9.68, "asymmetry": 0.03, "isotope": "17O", "quadrupole_coupling_size_MHz": 5.99, "highest_NQR_line_MHz": 1.8}, "O2": {"Vzz_1e21_V_per_m2": 9.49, "asymmetry": 0.07, "isotope": "17O", "quadrupole_coupling_size_MHz": 5.88, "highest_NQR_line_MHz": 1.76}}}, "ground_state": {"method": "r²SCAN+U", "program": "dft", "energy_above_hull_meV_per_atom": 7, "magnetic_order": "ferromagnetic", "kind_of_order_is_decided_in_this_method": false}, "notes_on_the_results": {"notes": ["By Löwdin's projections, Co's d orbitals hold 7.13 electrons, and dxy + dx²−y² − (dxz + dyz)/2 − dz² is +0.42, with z along the axis of Vzz. These counts move charge from anions to cations, so they compare only between sites with like neighbours, and to about 0.03 electron. A positive imbalance makes Vzz more positive, but uneven p orbitals, which aren't counted, often outweigh it.", "At La, O1 and O2, a coarser mesh of k-points may change the gradient by up to a quarter, or by 0.04 × 10²¹ V/m² where it is small.", "The remaining notes are on the crystal's structure and ground state.", "Started from a learned potential's guess instead, DFT relaxes the crystal into another form, with space group Pnma and 11.93 Å³ per atom, which is 3 meV per atom lower.", "The crystal lies 7 meV per atom above another structure of this formula, one from the Materials Project in space group R-3c.", "The electrons with a U may settle in several states, and this is the lowest that a search found in this cell.", "The crystal comes out as a metal with its U, which suits insulators: a U favours moments, and an order of charges or orbitals that would open a gap can be missed."]}, "run_times": {"this_property": ["r²SCAN+U single point with electric field gradients, 2 runs (20 atoms, spin-polarised): 59 s (392 k-points) and 1.8 min (810 k-points) on 16 vCPUs (AMD EPYC).", "r²SCAN+U single point (20 atoms, 392 k-points, spin-polarised): 83 s on 16 vCPUs (AMD EPYC).", "Together these used 66 vCPU-minutes."]}}